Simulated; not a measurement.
{"formula": "RbKZn2Cl6", "space_group": "C2/c", "property": "orbital make-up of the electronic states", "method": {"name": "r²SCAN+rVV10, with Löwdin's projections of the states", "program": "our DFT code", "known_error": "In our tests on 61 crystals, our DFT code and VASP agreed within 0.05 eV on a centre and 1 point on a share nine times in ten, but another choice of orbitals often changes a share by 10 to 60% of itself, and typically moves a centre by 0.1 eV, or by 0.3 for an early metal's d and 0.7 for a metal's p."}, "notes": ["Our DFT code projects the states on free atoms' orbitals, made orthogonal by Löwdin's method, and our own script averages over energy, so counts and shares are approximate.", "A shell's centre is the mean energy of the middle 80% of its filled states, over all its element's atoms, and its marks are the means around their 10% and 90% points. Its count includes its share of the bonds, so a formally empty shell has one too.", "In our tests against measurement (in arXiv:1505.05245 and arXiv:2007.11150), r²SCAN put the d states of Zn and Cd 1.6 to 3.2 eV too high.", "Energies are from the valence-band top, and states are counted down to −17 eV. A shell may have gaps between its marks, so its centre is a mean and needn't be a level. Weight in a distant band can pull a mark far out, and the centre too.", "The shares of the highest filled and the lowest empty state are means over any states that are degenerate with them. Those within 0.3 eV can differ, since a flatter band nearby can outweigh that state.", "These states are calculated without spin–orbit coupling, which would split Rb 4p.", "The remaining notes are on the crystal's structure and ground state.", "The gap of a halide in r²SCAN+rVV10 is typically 25 to 35% too narrow, by our tests."], "caution": "Some of these results are doubtful; see the notes after them.", "values": {"filled_shells": {"Rb 4p": {"electrons_per_atom": 6.0, "centre_eV": -8.48, "lower_mark_eV": -8.5, "upper_mark_eV": -8.4}, "K 3p": {"electrons_per_atom": 6.0, "centre_eV": -11.35, "lower_mark_eV": -11.4, "upper_mark_eV": -11.3}, "Zn 3d": {"electrons_per_atom": 10.0, "centre_eV": -4.77, "lower_mark_eV": -5.0, "upper_mark_eV": -3.5}, "Cl 3p": {"electrons_per_atom": 5.7, "centre_eV": -1.21, "lower_mark_eV": -3.4, "upper_mark_eV": -0.3}}, "shares_within_0.3_eV_of_the_valence_band_top_percent": {"Cl 3p": 94, "Zn 3d": 5, "the rest": 1}, "shares_within_0.3_eV_of_the_conduction_band_bottom_percent": {"Cl 3p": 9, "the rest": 91}, "shares_of_the_highest_filled_state_percent": {"Cl 3p": 93, "Zn 3d": 7}, "shares_of_the_lowest_empty_state_percent": {"Cl 3p": 7, "the rest": 93}}, "structure": {"cell": {"a": 10.196, "b": 13.789, "c": 9.423, "beta": 106.56}, "sites": [["Rb", "4e", 0, 0.0501, 0.25], ["K", "4e", 0, 0.5849, 0.25], ["Zn", "8f", 0.1636, 0.3472, 0.3929], ["Cl", "8f", 0.0525, 0.3727, 0.0973], ["Cl", "8f", 0.2139, 0.0157, 0.5796], ["Cl", "8f", 0.2459, 0.2934, 0.6644]], "relaxed_in": "r²SCAN+rVV10", "starting_structure": "a calculated one from the Alexandria database"}, "ground_state": {"method": "r²SCAN+rVV10", "program": "our DFT code", "energy_above_hull_meV_per_atom": 46, "magnetic_order": "none"}, "notes_on_the_results": {"notes": ["The highest energy at which Rb 4p holds most of the states is −8.35 eV, and the next band begins 3.35 eV above that. The highest energy at which K 3p holds most of the states is −11.25 eV, and the next band begins 2.70 eV above that.", "The rest of the states lies in shells that aren't named, such as most elements' outer s, or in no orbital, as between the atoms. At the conduction-band bottom it is so large that the named shells are a poor description. Most metals' empty p shells aren't projected on, so their neighbours' counts and shares take in part of that weight.", "The remaining notes are on the crystal's structure and ground state.", "The crystal's relaxation moved far from the starting structure."]}, "run_times": {"this_property": ["Our DFT code, r²SCAN+rVV10 single point with density of states (20 atoms, 48 k-points, 294-point k-mesh for the density of states): 59 s on 16 vCPUs (Intel Xeon)."]}}